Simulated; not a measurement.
{"formula": "NiCoVS4", "space_group": "Imma", "property": "orbital make-up of the electronic states", "method": {"name": "r²SCAN, with Löwdin's projections of the states", "program": "our DFT code", "known_error": "In our tests on 61 crystals, our DFT code and VASP agreed within 0.05 eV on a centre and 1 point on a share nine times in ten, but another choice of orbitals often changes a share by 10 to 60% of itself, and typically moves a centre by 0.1 eV, or by 0.3 for an early metal's d and 0.7 for a metal's p."}, "notes": ["Our DFT code projects the states on free atoms' orbitals, made orthogonal by Löwdin's method, and our own script averages over energy, so counts and shares are approximate.", "A shell's centre is the mean energy of the middle 80% of its filled states, over all its element's atoms, and its marks are the means around their 10% and 90% points. Its count includes its share of the bonds, so a formally empty shell has one too.", "Energies are from the Fermi level, and states are counted down to −12 eV, or −17 for V 3d and S 3p. A shell may have gaps between its marks, so its centre is a mean and needn't be a level. Weight in a distant band can pull a mark far out, and the centre too.", "Densities of states are of both spins, and are converged to about 5%, except beside narrow peaks and in dips. Those at the Fermi level are averaged over about 0.1 eV, so beside a steep edge they take in its tail.", "The rest of the states lies in shells that aren't named, such as most elements' outer s, or in no orbital, as between the atoms. Most metals' empty p shells aren't projected on, so their neighbours' counts and shares take in part of that weight.", "The remaining notes are on the crystal's structure and ground state.", "Without a U, r²SCAN can turn an insulating sulfide or selenide with moments into a metal, as r²SCAN did GaV₄S₈ in our tests, though most such metals had no gap in HSE06 either.", "r²SCAN can give a metal moments that are too large, or that the real one lacks, and can choose the wrong order."], "structure": {"cell": {"a": 6.6, "b": 6.871, "c": 9.534}, "sites": [["Ni", "4e", 0, 0.25, 0.6264], ["Co", "4a", 0, 0, 0], ["V", "4c", 0.25, 0.25, 0.25], ["S", "8h", 0, 0.0049, 0.2407], ["S", "8i", 0.2312, 0.25, 0.0011]], "relaxed_in": "r²SCAN", "starting_structure": "a calculated one from the Alexandria database"}, "values": {"filled_shells": {"Ni 3d": {"electrons_per_atom": 8.7, "centre_eV": -1.86, "lower_mark_eV": -4.4, "upper_mark_eV": -0.5}, "Co 3d": {"electrons_per_atom": 7.7, "centre_eV": -1.91, "lower_mark_eV": -4.4, "upper_mark_eV": -0.6}, "V 3d": {"electrons_per_atom": 3.7, "centre_eV": -2.21, "lower_mark_eV": -6.5, "upper_mark_eV": -0.3}, "S 3p": {"electrons_per_atom": 4.6, "centre_eV": -4.09, "lower_mark_eV": -6.1, "upper_mark_eV": -1.4}}, "states_at_the_fermi_level_per_eV_per_atom": 0.64, "mean_states_per_eV_per_atom_in_ranges_from_the_fermi_level": {"−1.5 to 0 eV": 1.12, "−0.3 to 0 eV": 0.82, "0 to 0.3 eV": 0.51, "0 to 1.5 eV": 0.45}, "shares_at_the_fermi_level_percent": {"S 3p": 30, "Ni 3d": 24, "Co 3d": 21, "V 3d": 20, "the rest": 5}, "states_at_the_fermi_level_per_eV_per_atom_of_its_element": {"Ni 3d": 1.06, "Co 3d": 0.96, "V 3d": 0.91, "S 3p": 0.34}}, "ground_state": {"method": "r²SCAN", "program": "our DFT code", "energy_above_hull_meV_per_atom": 65, "magnetic_order": "ferrimagnetic"}, "notes_on_the_results": {"notes": ["Within 1.5 eV of the Fermi level the density of states, per eV and atom and averaged over about 0.1 eV, is highest (1.58) at the lower end of that range. Within 1.5 eV of the Fermi level it is lowest (0.25) at +0.60 eV."]}, "run_times": {"this_property": ["Our DFT code, r²SCAN single point with density of states (14 atoms, 7×7×7 k-mesh, 12×12×12 k-mesh for the density of states, spin-polarised): 95 s on 16 vCPUs (AMD EPYC)."]}}